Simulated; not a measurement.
{"formula": "GdCoH6", "space_group": "R-3m", "property": "relaxed structure and formation energy", "method": {"name": "r²SCAN", "program": "dft", "known_error": "On compounds other than oxides and halides in our tests, it missed measured formation enthalpies by 0.06 eV per atom and volumes by 1.6% on average. Its competing phases and elements may have used any of our builds. Put on one zero, their energies agreed within 0.13 meV per atom in nine of ten, but about one magnetic run in fifty ended in another state."}, "notes": ["A learned potential took the relaxation's first steps, and DFT finished it. No distortion of lower symmetry was looked for, except any that an order of spins or orbitals brings, so the crystal may be unstable against one.", "The hull is built from a list of measured and predicted phases of these elements, in the same method. Most of those were relaxed by a learned potential and then loosely by DFT, which in a few left the potential's cell as it was.", "In our tests the cohesive energies of 22 transition metals missed by 0.4 eV per atom on average, and a compound carries its elements' errors in proportion.", "The formation energy leaves out zero-point energy, which matters with so much hydrogen.", "Our list of phases has no other structure of this formula, so none was compared.", "Its gap is called direct or indirect in the zone of the magnetic cell, which is twice as large as the crystal's primitive cell and folds its bands.", "The gap in r²SCAN is typically 20 to 30% too narrow, by our tests.", "r²SCAN can choose the wrong magnetic order, or give one to a crystal that really has none."], "values": {"formation_energy_eV_per_atom": -0.4, "energy_above_hull_meV_per_atom": 0, "cohesive_energy_eV_per_atom": 3.25, "band_gap_eV": 2.02, "gap_is_direct": false, "least_direct_gap_eV": 2.29, "density_g_per_cm3": 6.13, "volume_Å3_per_atom": 7.53, "magnetic_order": "antiferromagnetic", "kind_of_order_is_decided_in_this_method": true, "net_moment_μB_per_formula_unit": 0.0, "dimensions_of_bonding": 3, "is_polar": false, "nearest_neighbours_Å": {"Co–H": 1.51, "Gd–H": 2.4}, "neighbours": {"Gd": "12 H at 2.40 Å and 6 Co at 3.11 Å", "Co": "6 H at 1.51 Å and 6 Gd at 3.11 Å [CoH₆ octahedron]", "H": "1 Co at 1.51 Å and 2 Gd at 2.40 Å"}, "lowest_mixture_of_other_formulas": [{"formula": "GdCoH4", "space_group": "Cmcm", "share_of_atoms": 0.75, "formation_energy_eV_per_atom": -0.516, "structure_is_by_analogy": true}, {"formula": "H2", "share_of_atoms": 0.25}], "energy_above_that_mixture_meV_per_atom": -13}, "structure": {"cell": {"a": 4.337, "c": 11.093}, "sites": [["Gd", "3a", 0, 0, 0], ["Co", "3b", 0, 0, 0.5], ["H", "18h", 0.1661, 0.8339, 0.2415]], "relaxed_in": "r²SCAN", "before_relaxation": {"source": "a guess, made by putting other elements into another crystal's structure, and relaxing or resizing it with learned potentials", "space_group": "R-3m", "cell": {"a": 4.357, "c": 11}, "sites": [["Gd", "3a", 0, 0, 0], ["Co", "3b", 0, 0, 0.5], ["H", "18h", 0.1663, 0.8337, 0.2417]]}}, "notes_on_the_results": {"notes": ["The lowest orders that were compared lie within 1 meV per magnetic atom of each other, so in this method the crystal would order only below about 10 K, if at all, unless other pairs of spins couple more strongly.", "Through its 12 H, Gd shares edges with 6 Gd and 6 Co. Through its 6 H, Co shares edges with 6 Gd.", "The formation energy is relative to ferromagnetic hcp Gd, ferromagnetic fcc Co (lower in r²SCAN than its usual form) and H₂ molecules.", "The relaxed crystal is itself among the listed phases, one built by analogy with a form of SmCoH₆."]}, "run_times": {"relaxation_and_ground_state": ["The learned potential PET-OMat, first guess at the structure, which DFT may not use (8 atoms): 10 s on 4 vCPUs (AMD EPYC).", "r²SCAN single point, 8 runs (spin-polarised): from 4 s (8 atoms, 98 k-points, light settings) to 9 s (8 atoms, 9×9×9 k-mesh) on 4 vCPUs, summing to 51 s.", "r²SCAN single point (16 atoms, 392 k-points, spin-polarised): 21 s on 16 vCPUs (Intel Xeon).", "r²SCAN relaxation (8 atoms, 196 k-points, spin-polarised, 7 steps): 8 s on 4 vCPUs (AMD EPYC).", "r²SCAN single point with band energies, 3 runs (16 atoms, 392 k-points, spin-polarised): from 9 s (bands at 44 k-points) to 17 s (bands at 26 k-points) on 16 vCPUs (Intel Xeon), summing to 43 s.", "Together these used 22 vCPU-minutes."]}}